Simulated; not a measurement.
{"subject": "A step of wet etching: the Si–N bond of Si(NH₂)F₂–N(SiH₃)₂, attacked in water by HF₂⁻, with 3 further water molecules", "context": "The cluster is a free molecule that stands for one site of silicon nitride, with no lattice to hold it. The etchant is met in buffered and dilute HF. Clusters and etchants are crossed systematically, so this needn't be a workable etch, and one step's rate isn't a film's etch rate.", "cluster_smiles": "N[Si:1](F)(F)[N:2]([SiH3])[SiH3]", "etchant_smiles": "[F-:3].F", "numbered_atoms": "1 is the centre, 2 leaves it, and 3 or an atom like it attacks. Protons on N, O, S and halogens are free to move, so the names are of the starting forms.", "total_charge": -1, "method": {"search": "A learned potential (OrbMol-v2), with a correction for the solvent that we fitted to DFT, searched at random for the complexes, intermediates and saddles, with protons passing directly or by way of the other molecules. It kept only paths on which the named etchant breaks the named bond, though a water may bind the centre too, and which leave the cluster's other bonds whole. So an attack by another of the molecules, on another bond or on a capping group may be faster. Most of that search ran on a quicker network that we taught to copy the potential, which then refined the lowest. All structures are closed shells, so no path by way of radicals, or of the solid's own electrons and holes, was searched.", "structures_and_vibrations": "B3LYP-D4 in PySCF, in a C-PCM continuum of water with SMD's radii (but at least 2 Å for metals), then converged the lowest candidates, followed each saddle downhill to both its ends by relaxations in short steps, and gave the vibrations, by differences of its forces. Its basis is def2-SVP on H to F, and def2-TZVP on heavier atoms without the main groups' f functions, with diffuse functions on N, chalcogens and halogens. Every structure, vibration and energy here is from DFT or beyond. ", "energies": "Final energies are single points by PySCF, in the def2-TZVPD basis with density fitting, in SMD's continuum of water at 25 °C, with SMD18's radii for Br and I and at least 2 Å for each metal. Elements past Kr have def2's scalar-relativistic core potentials, and there is no other relativity, no spin–orbit coupling and no counterpoise correction. The second continuum is C-PCM, with 1.2 times the van der Waals radii (1.32 Å for H, and at least 2.4 Å for metals) and no surface tensions. The values in a vacuum are on the same structures. There most ions with two or more negative charges don't bind their last electrons, which only the basis holds in. CCSD(T) is a composite estimate of its basis limit in a vacuum, with ωB97M-V's solvation energy added: Hartree–Fock in quadruple zeta, MP2's correlation extrapolated from triple and quadruple zeta (both by PySCF), and Psi4's DLPNO-CCSD(T) less its local MP2 in triple zeta, with its normal cut-offs, but for a tight one on pairs and looser ones on triples. The bases are jun-cc-pV(n+d)Z for H, B to F and Al to Cl, cc-pwCVnZ for the d block, and aug-cc-pwCVnZ less its highest diffuse shell for the heavier p block, with core potentials from Cu on. The d block's outer cores and the heavier p block's d shells are correlated, and other cores are frozen. On 14 small reactions of ours, the local approximation was 0.014 eV (0.6% of their mean size) from canonical CCSD(T) on average, and at most 0.04 eV (3%), and bound every complex a little too weakly.", "charges_and_bond_orders": "Charges, Wiberg's bond orders (both in intrinsic atomic orbitals) and frontier levels are ωB97M-V's in SMD. Atoms are numbered by their lines in that point's own structure, and angles are in degrees.", "free_energies": "A free energy adds to each method's energy the zero-point and thermal terms of a rigid rotor and harmonic oscillator, with Grimme's free-rotor entropy for soft modes, at 1 mol/L. Each state is the lowest arrangement that was found for it, with no symmetry number or entropy of conformers, so values are for one bond. Changes of conformer and of hydrogen bonds, the moves of protons away from an intermediate's centre or within the reactants' and products' complexes, and a metal's uptake of water are all taken to be fast.", "barriers_and_rates": "The barrier is the largest rise in free energy along the path, from the separate reactants, their complex, or any intermediate that is reached before that rise's top. B3LYP-D4, with estimated thermal terms, judges which minima off the path are so reached. But where such a minimum seemed deep enough to raise the barrier, and its way in lay within about 30 kJ/mol of that top, ωB97M-V at 25 °C settles it for all methods. Every method's barrier is along the path that is lowest by ωB97M-V, which needn't be its own lowest. Rates are Eyring's, with no tunnelling or recrossing. The continuum is that of pure water at 25 °C at every temperature, which is a rough stand-in for a hot or concentrated bath, and its own entropy is counted in the energy. Bringing molecules together costs a gas's entropy here, so a barrier from the separate reactants probably grows too fast with temperature, by roughly 15 kJ/mol in 100 K, and these rates give no reliable activation energy."}, "known_errors": "These calculations missed their check against measurements, in every method. On 31 measured rates of molecules in water, ωB97M-V's barriers are 13 kJ/mol (17%) off on average, which is over a hundredfold in rate. It orders 49 of 53 clearly different pairs of molecules' rates rightly, but its differences are about as far off as the measured ones are large. Against 19 etch rates of Si, Ge and their compounds, each taken as one site's barrier, it's 27 kJ/mol (30%) off, and orders only 16 of 21 clear pairs rightly, so it doesn't predict selectivities. Its 22 activation energies are 30 kJ/mol (51%) too low on average. No molecule tested an oxidation, fluoride's attack on Si, or any bond of Si or Ge but Si–O, and nothing tested HfO₂, ZrO₂, a low-k film or any III–V compound but AlN. For Si–N bonds, ωB97M-V's barriers are 38 kJ/mol (40%) too low on average against six etch rates of silicon nitride, and they wrongly make it faster than silica in dilute HF. In our own tests, three new searches in place of the one, with an earlier and less thorough way of following them up, moved 102 barriers by 4 kJ/mol (6%) on average, 13 of them by over 10, and by at most 26. Converging and vibrating the structures again in a triple-zeta basis on every atom moved 21 smaller cases' barriers by 1.2 kJ/mol (1.4%) on average, and by at most 4. The forces leave out the grid's response. Adding it, on a finer grid, moved 34 structures' free energies by 0.3 kJ/mol on average (0.4% of a typical barrier), and by at most 3.", "separate_reactants": {"about": "The zero of every level is the cluster alone at 1 mol/L, and the etchant together with its waters at 1 mol/L, each in the continuum. The etchant's waters are arranged as in a further search, for forms with fewer hydrogen bonds, whose softer vibrations lower the free energy. ", "cluster": {"centre": "Si2", "centre's_charge": 1.95, "centre's_neighbours": [{"atoms": "Si2–N5", "group": "N(Si)(Si), which leaves", "length_ang": 1.698, "bond_order": 0.79, "charge": -1.35, "hydrogen_bonds_accepted": 0}, {"atoms": "Si2–N1", "group": "NH₂", "length_ang": 1.677, "bond_order": 0.87, "charge": -1.05, "hydrogen_bonds_accepted": 0, "angle_from_the_leaving_atom": 112}, {"atoms": "Si2–F3", "group": "F", "length_ang": 1.615, "bond_order": 0.62, "charge": -0.58, "hydrogen_bonds_accepted": 0, "angle_from_the_leaving_atom": 108}, {"atoms": "Si2–F4", "group": "F", "length_ang": 1.611, "bond_order": 0.63, "charge": -0.58, "hydrogen_bonds_accepted": 0, "angle_from_the_leaving_atom": 113}], "highest_filled_eV": -10.214, "lowest_empty_eV": 0.811}, "etchant_with_its_waters": {"molecules": "HF₂⁻ + 3 H₂O", "highest_filled_eV": -11.33, "imaginary_modes_counted_as_real_per_cm": ["52i"]}}, "mechanism": "associative: the centre takes a new group, and the bond breaks afterwards", "lowest_path_found": [{"point": "the reactants' complex", "molecules": "Si₃H₈N₂F₂ + HF₂⁻ + 3 H₂O", "free_energy_at_25_C_kJ_per_mol": {"ωB97M-V": 37.9, "PBE0-D3(BJ)": 34.4, "r²SCAN-D4": 31.5, "LC-ωPBE-D3(BJ)": 41.5, "ωB97M-V in C-PCM": 37.7}, "energy_without_thermal_terms_by_ωB97M-V_kJ_per_mol": -31.1, "centre": "Si2", "centre's_charge": 1.94, "centre's_neighbours": [{"atoms": "Si2–N5", "group": "N(Si)(Si), which leaves", "length_ang": 1.698, "bond_order": 0.8, "charge": -1.34, "hydrogen_bonds_accepted": 0}, {"atoms": "Si2–N1", "group": "NH₂", "length_ang": 1.671, "bond_order": 0.89, "charge": -1.06, "hydrogen_bonds_accepted": 0, "angle_from_the_leaving_atom": 112}, {"atoms": "Si2–F3", "group": "F", "length_ang": 1.611, "bond_order": 0.63, "charge": -0.58, "hydrogen_bonds_accepted": 0, "angle_from_the_leaving_atom": 113}, {"atoms": "Si2–F4", "group": "F", "length_ang": 1.622, "bond_order": 0.6, "charge": -0.57, "hydrogen_bonds_accepted": 1, "angle_from_the_leaving_atom": 108}]}, {"point": "saddle 1", "what": "Between the two ends of its descents, Si2–F9 forms.", "unstable_mode_per_cm": "64i", "that_mode_mostly_changes": ["Si2–F9"], "free_energy_at_25_C_kJ_per_mol": {"ωB97M-V": 39.6, "PBE0-D3(BJ)": 45.7, "r²SCAN-D4": 34.5, "LC-ωPBE-D3(BJ)": 47.9, "ωB97M-V in C-PCM": 44.3}, "energy_without_thermal_terms_by_ωB97M-V_kJ_per_mol": -32.0, "centre": "Si2", "centre's_charge": 1.92, "centre's_neighbours": [{"atoms": "Si2–N5", "group": "N(Si)(Si), which leaves", "length_ang": 1.705, "bond_order": 0.78, "charge": -1.34, "hydrogen_bonds_accepted": 0}, {"atoms": "Si2–N1", "group": "NH₂", "length_ang": 1.698, "bond_order": 0.83, "charge": -1.02, "hydrogen_bonds_accepted": 1, "angle_from_the_leaving_atom": 123}, {"atoms": "Si2–F3", "group": "F", "length_ang": 1.616, "bond_order": 0.62, "charge": -0.57, "hydrogen_bonds_accepted": 0, "angle_from_the_leaving_atom": 112}, {"atoms": "Si2–F4", "group": "F", "length_ang": 1.631, "bond_order": 0.59, "charge": -0.59, "hydrogen_bonds_accepted": 0, "angle_from_the_leaving_atom": 104}, {"atoms": "Si2–F9", "group": "F", "length_ang": 2.511, "bond_order": 0.1, "charge": -0.61, "hydrogen_bonds_accepted": 2, "angle_from_the_leaving_atom": 80}]}, {"point": "intermediate 1", "what": "an adduct", "molecules": "Si₃H₈N₂F₃⁻ + HF + 3 H₂O", "free_energy_at_25_C_kJ_per_mol": {"ωB97M-V": 3.7, "PBE0-D3(BJ)": 5.1, "r²SCAN-D4": -7.5, "LC-ωPBE-D3(BJ)": 12.9, "ωB97M-V in C-PCM": 1.1}, "energy_without_thermal_terms_by_ωB97M-V_kJ_per_mol": -82.2, "centre": "Si2", "centre's_charge": 1.9, "centre's_neighbours": [{"atoms": "Si2–N5", "group": "N(Si)(Si), which leaves", "length_ang": 1.75, "bond_order": 0.71, "charge": -1.33, "hydrogen_bonds_accepted": 0}, {"atoms": "Si2–N1", "group": "NH₂", "length_ang": 1.742, "bond_order": 0.75, "charge": -1.01, "hydrogen_bonds_accepted": 1, "angle_from_the_leaving_atom": 126}, {"atoms": "Si2–F3", "group": "F", "length_ang": 1.662, "bond_order": 0.57, "charge": -0.58, "hydrogen_bonds_accepted": 1, "angle_from_the_leaving_atom": 116}, {"atoms": "Si2–F4", "group": "F", "length_ang": 1.715, "bond_order": 0.48, "charge": -0.64, "hydrogen_bonds_accepted": 0, "angle_from_the_leaving_atom": 92}, {"atoms": "Si2–F8", "group": "F", "length_ang": 1.745, "bond_order": 0.45, "charge": -0.61, "hydrogen_bonds_accepted": 1, "angle_from_the_leaving_atom": 91}]}, {"point": "saddle 2", "what": "Between the two ends of its descents, H21 moves from F9 to O11 and H25 moves from O11 to N1.", "unstable_mode_per_cm": "877i", "that_mode_mostly_changes": ["N1–H25", "O11–H25"], "free_energy_at_25_C_kJ_per_mol": {"ωB97M-V": 17.4, "PBE0-D3(BJ)": 12.1, "r²SCAN-D4": -3.0, "LC-ωPBE-D3(BJ)": 20.6, "ωB97M-V in C-PCM": 16.7}, "energy_without_thermal_terms_by_ωB97M-V_kJ_per_mol": -66.8, "centre": "Si2", "centre's_charge": 1.93, "centre's_neighbours": [{"atoms": "Si2–N5", "group": "N(Si)(Si), which leaves", "length_ang": 1.739, "bond_order": 0.74, "charge": -1.32, "hydrogen_bonds_accepted": 0}, {"atoms": "Si2–N1", "group": "NH₂", "length_ang": 1.786, "bond_order": 0.65, "charge": -0.92, "hydrogen_bonds_accepted": 1, "angle_from_the_leaving_atom": 123}, {"atoms": "Si2–F3", "group": "F", "length_ang": 1.651, "bond_order": 0.59, "charge": -0.58, "hydrogen_bonds_accepted": 1, "angle_from_the_leaving_atom": 119}, {"atoms": "Si2–F4", "group": "F", "length_ang": 1.707, "bond_order": 0.49, "charge": -0.63, "hydrogen_bonds_accepted": 0, "angle_from_the_leaving_atom": 93}, {"atoms": "Si2–F8", "group": "F", "length_ang": 1.731, "bond_order": 0.46, "charge": -0.61, "hydrogen_bonds_accepted": 1, "angle_from_the_leaving_atom": 92}], "other_changing_bonds": [{"atoms": "N1–H25", "length_ang": 1.342, "bond_order": 0.39}, {"atoms": "F9–H21", "length_ang": 1.352, "bond_order": 0.25}, {"atoms": "O11–H21", "length_ang": 1.065, "bond_order": 0.59}, {"atoms": "O11–H25", "length_ang": 1.181, "bond_order": 0.46}]}, {"point": "intermediate 2", "what": "an adduct", "molecules": "Si₃H₉N₂F₃ + F⁻ + 3 H₂O", "free_energy_at_25_C_kJ_per_mol": {"ωB97M-V": -24.4, "PBE0-D3(BJ)": -19.3, "r²SCAN-D4": -30.9, "LC-ωPBE-D3(BJ)": -20.6, "ωB97M-V in C-PCM": -11.9}, "energy_without_thermal_terms_by_ωB97M-V_kJ_per_mol": -110.4, "centre": "Si2", "centre's_charge": 1.95, "centre's_neighbours": [{"atoms": "Si2–N5", "group": "N(Si)(Si), which leaves", "length_ang": 1.728, "bond_order": 0.77, "charge": -1.32, "hydrogen_bonds_accepted": 0}, {"atoms": "Si2–N1", "group": "NH₃", "length_ang": 1.848, "bond_order": 0.55, "charge": -0.8, "hydrogen_bonds_accepted": 0, "angle_from_the_leaving_atom": 123}, {"atoms": "Si2–F3", "group": "F", "length_ang": 1.632, "bond_order": 0.62, "charge": -0.59, "hydrogen_bonds_accepted": 0, "angle_from_the_leaving_atom": 123}, {"atoms": "Si2–F4", "group": "F", "length_ang": 1.713, "bond_order": 0.48, "charge": -0.62, "hydrogen_bonds_accepted": 1, "angle_from_the_leaving_atom": 92}, {"atoms": "Si2–F8", "group": "F", "length_ang": 1.698, "bond_order": 0.5, "charge": -0.63, "hydrogen_bonds_accepted": 0, "angle_from_the_leaving_atom": 93}]}, {"point": "saddle 3", "what": "Between the two ends of its descents, Si2–O10 forms.", "unstable_mode_per_cm": "71i", "that_mode_mostly_changes": ["Si2–O10"], "free_energy_at_25_C_kJ_per_mol": {"ωB97M-V": 0.5, "PBE0-D3(BJ)": 5.5, "r²SCAN-D4": -7.6, "LC-ωPBE-D3(BJ)": 6.0, "ωB97M-V in C-PCM": 1.8}, "energy_without_thermal_terms_by_ωB97M-V_kJ_per_mol": -86.7, "centre": "Si2", "centre's_charge": 1.94, "centre's_neighbours": [{"atoms": "Si2–N5", "group": "N(Si)(Si), which leaves", "length_ang": 1.739, "bond_order": 0.7, "charge": -1.34, "hydrogen_bonds_accepted": 0}, {"atoms": "Si2–N1", "group": "NH₃", "length_ang": 1.881, "bond_order": 0.53, "charge": -0.79, "hydrogen_bonds_accepted": 0, "angle_from_the_leaving_atom": 104}, {"atoms": "Si2–F3", "group": "F", "length_ang": 1.657, "bond_order": 0.59, "charge": -0.6, "hydrogen_bonds_accepted": 0, "angle_from_the_leaving_atom": 108}, {"atoms": "Si2–F4", "group": "F", "length_ang": 1.68, "bond_order": 0.53, "charge": -0.62, "hydrogen_bonds_accepted": 0, "angle_from_the_leaving_atom": 100}, {"atoms": "Si2–F8", "group": "F", "length_ang": 1.68, "bond_order": 0.53, "charge": -0.62, "hydrogen_bonds_accepted": 0, "angle_from_the_leaving_atom": 100}, {"atoms": "Si2–O10", "group": "OH₂", "length_ang": 3.05, "bond_order": 0.06, "charge": -0.83, "hydrogen_bonds_accepted": 0, "angle_from_the_leaving_atom": 180}], "other_imaginary_modes_counted_as_real_per_cm": ["8i"]}, {"point": "intermediate 3", "what": "an adduct", "molecules": "Si₃H₁₁N₂OF₃ + F⁻ + 2 H₂O", "free_energy_at_25_C_kJ_per_mol": {"ωB97M-V": -31.2, "PBE0-D3(BJ)": -24.3, "r²SCAN-D4": -41.3, "LC-ωPBE-D3(BJ)": -28.5, "ωB97M-V in C-PCM": -35.0}, "energy_without_thermal_terms_by_ωB97M-V_kJ_per_mol": -123.9, "centre": "Si2", "centre's_charge": 1.9, "centre's_neighbours": [{"atoms": "Si2–N5", "group": "N(Si)(Si), which leaves", "length_ang": 1.823, "bond_order": 0.59, "charge": -1.34, "hydrogen_bonds_accepted": 0}, {"atoms": "Si2–N1", "group": "NH₃", "length_ang": 1.959, "bond_order": 0.44, "charge": -0.75, "hydrogen_bonds_accepted": 0, "angle_from_the_leaving_atom": 92}, {"atoms": "Si2–F3", "group": "F", "length_ang": 1.704, "bond_order": 0.51, "charge": -0.65, "hydrogen_bonds_accepted": 0, "angle_from_the_leaving_atom": 179}, {"atoms": "Si2–F4", "group": "F", "length_ang": 1.709, "bond_order": 0.48, "charge": -0.63, "hydrogen_bonds_accepted": 0, "angle_from_the_leaving_atom": 91}, {"atoms": "Si2–F8", "group": "F", "length_ang": 1.706, "bond_order": 0.48, "charge": -0.63, "hydrogen_bonds_accepted": 0, "angle_from_the_leaving_atom": 91}, {"atoms": "Si2–O10", "group": "OH₂", "length_ang": 1.817, "bond_order": 0.48, "charge": -0.74, "hydrogen_bonds_accepted": 0, "angle_from_the_leaving_atom": 93}]}, {"point": "saddle 4", "what": "Between the two ends of its descents, H23 moves from O10 to F9.", "unstable_mode_per_cm": "459i", "that_mode_mostly_changes": ["O10–H23"], "free_energy_at_25_C_kJ_per_mol": {"ωB97M-V": -7.8, "PBE0-D3(BJ)": 7.6, "r²SCAN-D4": -8.9, "LC-ωPBE-D3(BJ)": 3.4, "ωB97M-V in C-PCM": -6.7}, "energy_without_thermal_terms_by_ωB97M-V_kJ_per_mol": -92.2, "centre": "Si2", "centre's_charge": 1.87, "centre's_neighbours": [{"atoms": "Si2–N5", "group": "N(Si)(Si), which leaves", "length_ang": 1.831, "bond_order": 0.59, "charge": -1.33, "hydrogen_bonds_accepted": 0}, {"atoms": "Si2–N1", "group": "NH₃", "length_ang": 1.98, "bond_order": 0.42, "charge": -0.75, "hydrogen_bonds_accepted": 0, "angle_from_the_leaving_atom": 91}, {"atoms": "Si2–F3", "group": "F", "length_ang": 1.716, "bond_order": 0.48, "charge": -0.64, "hydrogen_bonds_accepted": 0, "angle_from_the_leaving_atom": 91}, {"atoms": "Si2–F4", "group": "F", "length_ang": 1.74, "bond_order": 0.45, "charge": -0.61, "hydrogen_bonds_accepted": 1, "angle_from_the_leaving_atom": 91}, {"atoms": "Si2–F8", "group": "F", "length_ang": 1.736, "bond_order": 0.47, "charge": -0.63, "hydrogen_bonds_accepted": 1, "angle_from_the_leaving_atom": 176}, {"atoms": "Si2–O10", "group": "OH", "length_ang": 1.732, "bond_order": 0.61, "charge": -0.93, "hydrogen_bonds_accepted": 1, "angle_from_the_leaving_atom": 97}], "other_changing_bonds": [{"atoms": "F9–H23", "length_ang": 0.957, "bond_order": 0.67}, {"atoms": "O10–H23", "length_ang": 1.968, "bond_order": 0.05}]}, {"point": "intermediate 4", "what": "an adduct", "molecules": "Si₃H₁₀N₂OF₃⁻ + HF + 2 H₂O", "free_energy_at_25_C_kJ_per_mol": {"ωB97M-V": -36.3, "PBE0-D3(BJ)": -28.0, "r²SCAN-D4": -45.2, "LC-ωPBE-D3(BJ)": -30.5, "ωB97M-V in C-PCM": -35.7}, "energy_without_thermal_terms_by_ωB97M-V_kJ_per_mol": -125.5, "centre": "Si2", "centre's_charge": 1.88, "centre's_neighbours": [{"atoms": "Si2–N5", "group": "N(Si)(Si), which leaves", "length_ang": 1.825, "bond_order": 0.6, "charge": -1.33, "hydrogen_bonds_accepted": 0}, {"atoms": "Si2–N1", "group": "NH₃", "length_ang": 1.964, "bond_order": 0.44, "charge": -0.75, "hydrogen_bonds_accepted": 0, "angle_from_the_leaving_atom": 91}, {"atoms": "Si2–F3", "group": "F", "length_ang": 1.704, "bond_order": 0.49, "charge": -0.63, "hydrogen_bonds_accepted": 0, "angle_from_the_leaving_atom": 92}, {"atoms": "Si2–F4", "group": "F", "length_ang": 1.726, "bond_order": 0.46, "charge": -0.6, "hydrogen_bonds_accepted": 1, "angle_from_the_leaving_atom": 91}, {"atoms": "Si2–F8", "group": "F", "length_ang": 1.719, "bond_order": 0.49, "charge": -0.61, "hydrogen_bonds_accepted": 1, "angle_from_the_leaving_atom": 178}, {"atoms": "Si2–O10", "group": "OH", "length_ang": 1.784, "bond_order": 0.53, "charge": -0.8, "hydrogen_bonds_accepted": 1, "angle_from_the_leaving_atom": 94}]}, {"point": "saddle 5", "what": "Between the two ends of its descents, H23 moves from O11 to N5 and H25 moves from F9 to O11.", "unstable_mode_per_cm": "982i", "that_mode_mostly_changes": ["N5–H23", "O11–H23"], "free_energy_at_25_C_kJ_per_mol": {"ωB97M-V": -1.7, "PBE0-D3(BJ)": 1.3, "r²SCAN-D4": -20.6, "LC-ωPBE-D3(BJ)": -1.5, "ωB97M-V in C-PCM": 0.6}, "energy_without_thermal_terms_by_ωB97M-V_kJ_per_mol": -85.8, "centre": "Si2", "centre's_charge": 1.89, "centre's_neighbours": [{"atoms": "Si2–N5", "group": "N(Si)(Si), which leaves", "length_ang": 1.899, "bond_order": 0.52, "charge": -1.22, "hydrogen_bonds_accepted": 1}, {"atoms": "Si2–N1", "group": "NH₃", "length_ang": 1.965, "bond_order": 0.44, "charge": -0.75, "hydrogen_bonds_accepted": 0, "angle_from_the_leaving_atom": 176}, {"atoms": "Si2–F3", "group": "F", "length_ang": 1.701, "bond_order": 0.49, "charge": -0.65, "hydrogen_bonds_accepted": 0, "angle_from_the_leaving_atom": 92}, {"atoms": "Si2–F4", "group": "F", "length_ang": 1.725, "bond_order": 0.48, "charge": -0.62, "hydrogen_bonds_accepted": 1, "angle_from_the_leaving_atom": 90}, {"atoms": "Si2–F8", "group": "F", "length_ang": 1.714, "bond_order": 0.49, "charge": -0.64, "hydrogen_bonds_accepted": 0, "angle_from_the_leaving_atom": 92}, {"atoms": "Si2–O10", "group": "OH", "length_ang": 1.733, "bond_order": 0.58, "charge": -0.93, "hydrogen_bonds_accepted": 0, "angle_from_the_leaving_atom": 94}], "other_changing_bonds": [{"atoms": "N5–H23", "length_ang": 1.361, "bond_order": 0.36}, {"atoms": "F9–H25", "length_ang": 1.242, "bond_order": 0.32}, {"atoms": "O11–H23", "length_ang": 1.171, "bond_order": 0.47}, {"atoms": "O11–H25", "length_ang": 1.122, "bond_order": 0.52}]}, {"point": "intermediate 5", "what": "an adduct", "molecules": "Si₃H₁₁N₂OF₃ + F⁻ + 2 H₂O", "free_energy_at_25_C_kJ_per_mol": {"ωB97M-V": -32.5, "PBE0-D3(BJ)": -20.4, "r²SCAN-D4": -40.0, "LC-ωPBE-D3(BJ)": -27.7, "ωB97M-V in C-PCM": -25.5}, "energy_without_thermal_terms_by_ωB97M-V_kJ_per_mol": -132.5, "centre": "Si2", "centre's_charge": 1.9, "centre's_neighbours": [{"atoms": "Si2–N5", "group": "NH(Si)(Si), which leaves", "length_ang": 1.967, "bond_order": 0.45, "charge": -1.1, "hydrogen_bonds_accepted": 0}, {"atoms": "Si2–N1", "group": "NH₃", "length_ang": 1.942, "bond_order": 0.45, "charge": -0.76, "hydrogen_bonds_accepted": 0, "angle_from_the_leaving_atom": 175}, {"atoms": "Si2–F3", "group": "F", "length_ang": 1.708, "bond_order": 0.49, "charge": -0.62, "hydrogen_bonds_accepted": 0, "angle_from_the_leaving_atom": 88}, {"atoms": "Si2–F4", "group": "F", "length_ang": 1.693, "bond_order": 0.5, "charge": -0.62, "hydrogen_bonds_accepted": 1, "angle_from_the_leaving_atom": 91}, {"atoms": "Si2–F8", "group": "F", "length_ang": 1.705, "bond_order": 0.49, "charge": -0.63, "hydrogen_bonds_accepted": 0, "angle_from_the_leaving_atom": 90}, {"atoms": "Si2–O10", "group": "OH", "length_ang": 1.724, "bond_order": 0.6, "charge": -0.9, "hydrogen_bonds_accepted": 1, "angle_from_the_leaving_atom": 94}], "imaginary_modes_counted_as_real_per_cm": ["30i"]}, {"point": "saddle 6", "what": "Between the two ends of its descents, Si2–N5 breaks.", "unstable_mode_per_cm": "98i", "that_mode_mostly_changes": ["Si2–N5"], "free_energy_at_25_C_kJ_per_mol": {"ωB97M-V": -18.1, "PBE0-D3(BJ)": -6.8, "r²SCAN-D4": -26.1, "LC-ωPBE-D3(BJ)": -8.2, "ωB97M-V in C-PCM": -18.4}, "energy_without_thermal_terms_by_ωB97M-V_kJ_per_mol": -113.6, "centre": "Si2", "centre's_charge": 1.95, "centre's_neighbours": [{"atoms": "Si2–N5", "group": "NH(Si)(Si), which leaves", "length_ang": 2.544, "bond_order": 0.16, "charge": -1.15, "hydrogen_bonds_accepted": 0}, {"atoms": "Si2–N1", "group": "NH₃", "length_ang": 1.929, "bond_order": 0.47, "charge": -0.78, "hydrogen_bonds_accepted": 0, "angle_from_the_leaving_atom": 85}, {"atoms": "Si2–F3", "group": "F", "length_ang": 1.682, "bond_order": 0.53, "charge": -0.62, "hydrogen_bonds_accepted": 0, "angle_from_the_leaving_atom": 78}, {"atoms": "Si2–F4", "group": "F", "length_ang": 1.656, "bond_order": 0.56, "charge": -0.62, "hydrogen_bonds_accepted": 0, "angle_from_the_leaving_atom": 174}, {"atoms": "Si2–F8", "group": "F", "length_ang": 1.672, "bond_order": 0.54, "charge": -0.62, "hydrogen_bonds_accepted": 0, "angle_from_the_leaving_atom": 85}, {"atoms": "Si2–O10", "group": "OH", "length_ang": 1.667, "bond_order": 0.71, "charge": -0.96, "hydrogen_bonds_accepted": 0, "angle_from_the_leaving_atom": 84}]}, {"point": "the products' complex", "molecules": "SiH₄NOF₄⁻ + Si₂H₇N + 2 H₂O", "free_energy_at_25_C_kJ_per_mol": {"ωB97M-V": -94.2, "PBE0-D3(BJ)": -80.3, "r²SCAN-D4": -100.9, "LC-ωPBE-D3(BJ)": -83.3, "ωB97M-V in C-PCM": -94.3}, "energy_without_thermal_terms_by_ωB97M-V_kJ_per_mol": -183.1, "centre": "Si2", "centre's_charge": 1.96, "centre's_neighbours": [{"atoms": "Si2–N5", "group": "NH(Si)(Si), which leaves", "length_ang": 3.832, "bond_order": 0, "charge": -1.2, "hydrogen_bonds_accepted": 0}, {"atoms": "Si2–N1", "group": "NH₃", "length_ang": 1.966, "bond_order": 0.42, "charge": -0.76, "hydrogen_bonds_accepted": 0}, {"atoms": "Si2–F3", "group": "F", "length_ang": 1.721, "bond_order": 0.47, "charge": -0.61, "hydrogen_bonds_accepted": 1}, {"atoms": "Si2–F4", "group": "F", "length_ang": 1.704, "bond_order": 0.5, "charge": -0.65, "hydrogen_bonds_accepted": 0}, {"atoms": "Si2–F8", "group": "F", "length_ang": 1.705, "bond_order": 0.51, "charge": -0.65, "hydrogen_bonds_accepted": 0}, {"atoms": "Si2–F9", "group": "F", "length_ang": 1.692, "bond_order": 0.53, "charge": -0.64, "hydrogen_bonds_accepted": 0}, {"atoms": "Si2–O10", "group": "OH", "length_ang": 1.75, "bond_order": 0.56, "charge": -0.89, "hydrogen_bonds_accepted": 2}]}], "another_path": {"mechanism": "associative: the centre takes a new group, and the bond breaks afterwards", "points": ["the reactants' complex", "saddle 1", "intermediate 1", "saddle 2", "intermediate 2", {"point": "saddle 7", "what": "Between the two ends of its descents, Si2–F9 forms.", "unstable_mode_per_cm": "107i", "that_mode_mostly_changes": ["Si2–F9"], "free_energy_at_25_C_kJ_per_mol": {"ωB97M-V": -12.0, "PBE0-D3(BJ)": 0.9, "r²SCAN-D4": -17.9, "LC-ωPBE-D3(BJ)": -3.5, "ωB97M-V in C-PCM": -0.5}, "energy_without_thermal_terms_by_ωB97M-V_kJ_per_mol": -100.2, "centre": "Si2", "centre's_charge": 1.93, "centre's_neighbours": [{"atoms": "Si2–N5", "group": "N(Si)(Si), which leaves", "length_ang": 1.748, "bond_order": 0.74, "charge": -1.31, "hydrogen_bonds_accepted": 0}, {"atoms": "Si2–N1", "group": "NH₃", "length_ang": 1.893, "bond_order": 0.51, "charge": -0.76, "hydrogen_bonds_accepted": 0, "angle_from_the_leaving_atom": 152}, {"atoms": "Si2–F3", "group": "F", "length_ang": 1.637, "bond_order": 0.58, "charge": -0.6, "hydrogen_bonds_accepted": 0, "angle_from_the_leaving_atom": 110}, {"atoms": "Si2–F4", "group": "F", "length_ang": 1.689, "bond_order": 0.51, "charge": -0.61, "hydrogen_bonds_accepted": 0, "angle_from_the_leaving_atom": 92}, {"atoms": "Si2–F8", "group": "F", "length_ang": 1.688, "bond_order": 0.51, "charge": -0.61, "hydrogen_bonds_accepted": 0, "angle_from_the_leaving_atom": 92}, {"atoms": "Si2–F9", "group": "F", "length_ang": 2.71, "bond_order": 0.08, "charge": -0.67, "hydrogen_bonds_accepted": 3, "angle_from_the_leaving_atom": 84}]}, {"point": "intermediate 6", "what": "an adduct", "molecules": "Si₃H₉N₂F₄⁻ + 3 H₂O", "free_energy_at_25_C_kJ_per_mol": {"ωB97M-V": -71.3, "PBE0-D3(BJ)": -56.9, "r²SCAN-D4": -76.0, "LC-ωPBE-D3(BJ)": -59.5, "ωB97M-V in C-PCM": -65.9}, "energy_without_thermal_terms_by_ωB97M-V_kJ_per_mol": -164.8, "centre": "Si2", "centre's_charge": 1.91, "centre's_neighbours": [{"atoms": "Si2–N5", "group": "N(Si)(Si), which leaves", "length_ang": 1.822, "bond_order": 0.6, "charge": -1.33, "hydrogen_bonds_accepted": 0}, {"atoms": "Si2–N1", "group": "NH₃", "length_ang": 1.962, "bond_order": 0.43, "charge": -0.76, "hydrogen_bonds_accepted": 0, "angle_from_the_leaving_atom": 91}, {"atoms": "Si2–F3", "group": "F", "length_ang": 1.723, "bond_order": 0.47, "charge": -0.6, "hydrogen_bonds_accepted": 1, "angle_from_the_leaving_atom": 91}, {"atoms": "Si2–F4", "group": "F", "length_ang": 1.712, "bond_order": 0.5, "charge": -0.6, "hydrogen_bonds_accepted": 1, "angle_from_the_leaving_atom": 95}, {"atoms": "Si2–F8", "group": "F", "length_ang": 1.699, "bond_order": 0.49, "charge": -0.63, "hydrogen_bonds_accepted": 0, "angle_from_the_leaving_atom": 92}, {"atoms": "Si2–F9", "group": "F", "length_ang": 1.729, "bond_order": 0.49, "charge": -0.62, "hydrogen_bonds_accepted": 1, "angle_from_the_leaving_atom": 177}]}, {"point": "saddle 8", "what": "Between the two ends of its descents, H23 moves from O11 to N5.", "unstable_mode_per_cm": "306i", "that_mode_mostly_changes": ["O11–H23", "N5–H23"], "free_energy_at_25_C_kJ_per_mol": {"ωB97M-V": -14.5, "PBE0-D3(BJ)": -9.5, "r²SCAN-D4": -30.6, "LC-ωPBE-D3(BJ)": -10.4, "ωB97M-V in C-PCM": -10.7}, "energy_without_thermal_terms_by_ωB97M-V_kJ_per_mol": -103.0, "note": "By ωB97M-V, with the thermal terms, it lies under a neighbouring minimum, and so is no barrier from that side.", "centre": "Si2", "centre's_charge": 1.93, "centre's_neighbours": [{"atoms": "Si2–N5", "group": "NH(Si)(Si), which leaves", "length_ang": 1.941, "bond_order": 0.48, "charge": -1.17, "hydrogen_bonds_accepted": 0}, {"atoms": "Si2–N1", "group": "NH₃", "length_ang": 1.944, "bond_order": 0.46, "charge": -0.76, "hydrogen_bonds_accepted": 0, "angle_from_the_leaving_atom": 92}, {"atoms": "Si2–F3", "group": "F", "length_ang": 1.699, "bond_order": 0.5, "charge": -0.62, "hydrogen_bonds_accepted": 1, "angle_from_the_leaving_atom": 89}, {"atoms": "Si2–F4", "group": "F", "length_ang": 1.689, "bond_order": 0.52, "charge": -0.62, "hydrogen_bonds_accepted": 0, "angle_from_the_leaving_atom": 90}, {"atoms": "Si2–F8", "group": "F", "length_ang": 1.691, "bond_order": 0.53, "charge": -0.64, "hydrogen_bonds_accepted": 0, "angle_from_the_leaving_atom": 179}, {"atoms": "Si2–F9", "group": "F", "length_ang": 1.699, "bond_order": 0.49, "charge": -0.63, "hydrogen_bonds_accepted": 0, "angle_from_the_leaving_atom": 89}], "other_changing_bonds": [{"atoms": "N5–H23", "length_ang": 1.169, "bond_order": 0.56}, {"atoms": "O11–H23", "length_ang": 1.4, "bond_order": 0.28}], "other_imaginary_modes_counted_as_real_per_cm": ["14i"]}, {"point": "intermediate 7", "what": "an adduct", "molecules": "Si₃H₁₀N₂F₄ + OH⁻ + 2 H₂O", "free_energy_at_25_C_kJ_per_mol": {"ωB97M-V": -9.6, "PBE0-D3(BJ)": -4.7, "r²SCAN-D4": -24.3, "LC-ωPBE-D3(BJ)": -4.7, "ωB97M-V in C-PCM": -8.1}, "energy_without_thermal_terms_by_ωB97M-V_kJ_per_mol": -101.4, "centre": "Si2", "centre's_charge": 1.94, "centre's_neighbours": [{"atoms": "Si2–N5", "group": "NH(Si)(Si), which leaves", "length_ang": 1.965, "bond_order": 0.45, "charge": -1.15, "hydrogen_bonds_accepted": 0}, {"atoms": "Si2–N1", "group": "NH₃", "length_ang": 1.927, "bond_order": 0.47, "charge": -0.78, "hydrogen_bonds_accepted": 0, "angle_from_the_leaving_atom": 89}, {"atoms": "Si2–F3", "group": "F", "length_ang": 1.702, "bond_order": 0.49, "charge": -0.62, "hydrogen_bonds_accepted": 1, "angle_from_the_leaving_atom": 89}, {"atoms": "Si2–F4", "group": "F", "length_ang": 1.686, "bond_order": 0.52, "charge": -0.62, "hydrogen_bonds_accepted": 0, "angle_from_the_leaving_atom": 89}, {"atoms": "Si2–F8", "group": "F", "length_ang": 1.684, "bond_order": 0.53, "charge": -0.64, "hydrogen_bonds_accepted": 0, "angle_from_the_leaving_atom": 178}, {"atoms": "Si2–F9", "group": "F", "length_ang": 1.698, "bond_order": 0.49, "charge": -0.62, "hydrogen_bonds_accepted": 0, "angle_from_the_leaving_atom": 89}]}, {"point": "saddle 9", "what": "Between the two ends of its descents, H14 moves from N1 to O10.", "unstable_mode_per_cm": "955i", "that_mode_mostly_changes": ["N1–H14", "O10–H14"], "free_energy_at_25_C_kJ_per_mol": {"ωB97M-V": 2.4, "PBE0-D3(BJ)": 7.3, "r²SCAN-D4": -12.4, "LC-ωPBE-D3(BJ)": 8.0, "ωB97M-V in C-PCM": 1.7}, "energy_without_thermal_terms_by_ωB97M-V_kJ_per_mol": -82.7, "centre": "Si2", "centre's_charge": 1.93, "centre's_neighbours": [{"atoms": "Si2–N5", "group": "NH(Si)(Si), which leaves", "length_ang": 2.045, "bond_order": 0.38, "charge": -1.11, "hydrogen_bonds_accepted": 0}, {"atoms": "Si2–N1", "group": "NH₂", "length_ang": 1.849, "bond_order": 0.57, "charge": -0.91, "hydrogen_bonds_accepted": 1, "angle_from_the_leaving_atom": 89}, {"atoms": "Si2–F3", "group": "F", "length_ang": 1.711, "bond_order": 0.48, "charge": -0.62, "hydrogen_bonds_accepted": 1, "angle_from_the_leaving_atom": 87}, {"atoms": "Si2–F4", "group": "F", "length_ang": 1.702, "bond_order": 0.51, "charge": -0.62, "hydrogen_bonds_accepted": 0, "angle_from_the_leaving_atom": 86}, {"atoms": "Si2–F8", "group": "F", "length_ang": 1.687, "bond_order": 0.53, "charge": -0.64, "hydrogen_bonds_accepted": 0, "angle_from_the_leaving_atom": 177}, {"atoms": "Si2–F9", "group": "F", "length_ang": 1.703, "bond_order": 0.49, "charge": -0.63, "hydrogen_bonds_accepted": 0, "angle_from_the_leaving_atom": 87}], "other_changing_bonds": [{"atoms": "N1–H14", "length_ang": 1.324, "bond_order": 0.41}, {"atoms": "O10–H14", "length_ang": 1.192, "bond_order": 0.46}]}, {"point": "intermediate 8", "what": "an adduct", "molecules": "Si₃H₉N₂F₄⁻ + 3 H₂O", "free_energy_at_25_C_kJ_per_mol": {"ωB97M-V": -2.0, "PBE0-D3(BJ)": 10.6, "r²SCAN-D4": -6.5, "LC-ωPBE-D3(BJ)": 7.3, "ωB97M-V in C-PCM": 6.0}, "energy_without_thermal_terms_by_ωB97M-V_kJ_per_mol": -99.8, "centre": "Si2", "centre's_charge": 1.92, "centre's_neighbours": [{"atoms": "Si2–N5", "group": "NH(Si)(Si), which leaves", "length_ang": 2.083, "bond_order": 0.35, "charge": -1.09, "hydrogen_bonds_accepted": 0}, {"atoms": "Si2–N1", "group": "NH₂", "length_ang": 1.81, "bond_order": 0.64, "charge": -1.0, "hydrogen_bonds_accepted": 1, "angle_from_the_leaving_atom": 90}, {"atoms": "Si2–F3", "group": "F", "length_ang": 1.718, "bond_order": 0.48, "charge": -0.62, "hydrogen_bonds_accepted": 1, "angle_from_the_leaving_atom": 87}, {"atoms": "Si2–F4", "group": "F", "length_ang": 1.712, "bond_order": 0.5, "charge": -0.62, "hydrogen_bonds_accepted": 0, "angle_from_the_leaving_atom": 84}, {"atoms": "Si2–F8", "group": "F", "length_ang": 1.693, "bond_order": 0.53, "charge": -0.64, "hydrogen_bonds_accepted": 0, "angle_from_the_leaving_atom": 174}, {"atoms": "Si2–F9", "group": "F", "length_ang": 1.706, "bond_order": 0.49, "charge": -0.63, "hydrogen_bonds_accepted": 0, "angle_from_the_leaving_atom": 87}]}, {"point": "saddle 10", "what": "Between the two ends of its descents, Si2–N5 breaks.", "unstable_mode_per_cm": "86i", "that_mode_mostly_changes": ["Si2–N5"], "free_energy_at_25_C_kJ_per_mol": {"ωB97M-V": -2.2, "PBE0-D3(BJ)": 11.4, "r²SCAN-D4": -6.8, "LC-ωPBE-D3(BJ)": 11.6, "ωB97M-V in C-PCM": 3.3}, "energy_without_thermal_terms_by_ωB97M-V_kJ_per_mol": -94.1, "note": "By ωB97M-V, with the thermal terms, it lies under a neighbouring minimum, and so is no barrier from that side.", "centre": "Si2", "centre's_charge": 1.97, "centre's_neighbours": [{"atoms": "Si2–N5", "group": "NH(Si)(Si), which leaves", "length_ang": 2.593, "bond_order": 0.14, "charge": -1.14, "hydrogen_bonds_accepted": 0}, {"atoms": "Si2–N1", "group": "NH₂", "length_ang": 1.778, "bond_order": 0.69, "charge": -1.01, "hydrogen_bonds_accepted": 1, "angle_from_the_leaving_atom": 85}, {"atoms": "Si2–F3", "group": "F", "length_ang": 1.701, "bond_order": 0.5, "charge": -0.61, "hydrogen_bonds_accepted": 1, "angle_from_the_leaving_atom": 83}, {"atoms": "Si2–F4", "group": "F", "length_ang": 1.679, "bond_order": 0.55, "charge": -0.61, "hydrogen_bonds_accepted": 0, "angle_from_the_leaving_atom": 77}, {"atoms": "Si2–F8", "group": "F", "length_ang": 1.659, "bond_order": 0.56, "charge": -0.62, "hydrogen_bonds_accepted": 0, "angle_from_the_leaving_atom": 173}, {"atoms": "Si2–F9", "group": "F", "length_ang": 1.685, "bond_order": 0.52, "charge": -0.63, "hydrogen_bonds_accepted": 0, "angle_from_the_leaving_atom": 84}]}, "the products' complex"]}, "net_reaction": {"about": "That bond's reaction with the neutral reagent, between separate molecules in the continuum with no explicit water, each at 1 mol/L but for water, which is pure. Against eight measured equilibria, ωB97M-V's net reactions are 28 kJ/mol (109%) too favourable for the four in which HF replaces a borate's OH, and 6 (47%) off on average for the rest. Against the NBS tables (Wagman et al., J. Phys. Chem. Ref. Data 11, Suppl. 2, 1982), ωB97M-V in SMD hydrates a lone HF 14 kJ/mol (43%) too weakly, and a water 4 kJ/mol (16%) too strongly, which by itself makes the side with HF too high.", "smiles": "F + N[Si](F)(F)N([SiH3])[SiH3] >> N[Si](F)(F)F + [SiH3]N[SiH3]", "free_energy_at_25_C_kJ_per_mol": {"ωB97M-V": -66.1, "PBE0-D3(BJ)": -62.6, "r²SCAN-D4": -72.3, "LC-ωPBE-D3(BJ)": -59.6, "CCSD(T)": -68.0, "ωB97M-V in C-PCM": -67.3}, "energy_without_thermal_terms_by_ωB97M-V_kJ_per_mol": -51.6}, "other_saddles_or_held_points": {"about": "These are the structures' own B3LYP-D4 energies, with no thermal terms, above the reactants' complex. None is on the paths above.", "list": [{"between": ["intermediate 5", "intermediate 3"], "is_a_saddle": true, "energy_kJ_per_mol": -20.5, "changing_bonds_ang": ["N–H 1.95", "O–H 2.04"]}]}, "starts_in_the_search": 9372, "series": ["Si–N(SiH₃)₂, with NH₂ or F on the centre, in which what changes is the number of F groups on the centre", "Si(NH₂)F₂–N(SiH₃)₂ with each etchant"], "structures_ang": {"the separate cluster": ["N 1.735 1.471 -0.707", "Si 0.326 1.342 0.193", "F 0.452 1.795 1.737", "F -0.692 2.445 -0.391", "N -0.315 -0.230 0.157", "Si -1.493 -0.810 1.329", "Si 0.149 -1.332 -1.137", "H 2.007 2.350 -1.144", "H 2.539 0.867 -0.544", "H -1.907 0.328 2.180", "H -2.674 -1.357 0.619", "H -0.908 -1.881 2.170", "H 1.595 -1.646 -1.083", "H -0.629 -2.575 -0.913", "H -0.184 -0.768 -2.466"], "the reactants' complex": ["N -1.487 0.447 1.632", "Si 0.002 1.199 1.526", "F 0.131 2.192 2.788", "F 1.287 0.237 1.755", "N 0.214 1.991 0.039", "Si 1.780 2.378 -0.660", "Si -1.210 2.549 -0.841", "F -1.718 -3.516 0.779", "F -2.127 -1.551 -0.337", "O 1.003 -3.991 0.885", "O -0.055 -1.023 -1.900", "O 2.084 -1.687 -0.316", "H -1.784 -0.247 0.935", "H -1.946 0.312 2.531", "H 1.879 3.839 -0.895", "H 1.956 1.681 -1.956", "H 2.838 1.959 0.285", "H -0.694 3.311 -2.005", "H -2.038 3.439 0.006", "H -2.037 1.424 -1.326", "H -1.918 -2.596 0.255", "H 0.038 -3.828 0.853", "H 1.400 -3.194 0.464", "H -0.117 -1.623 -2.657", "H -0.855 -1.220 -1.350", "H 1.333 -1.430 -0.907", "H 2.040 -1.050 0.415"], "saddle 1": ["N -1.829 -0.858 0.364", "Si -0.575 -0.576 -0.744", "F -0.416 0.983 -1.141", "F -1.226 -1.119 -2.137", "N 0.927 -1.381 -0.659", "Si 1.585 -2.051 0.820", "Si 1.870 -1.622 -2.117", "F -0.798 2.165 2.406", "F 0.337 0.452 1.357", "O -1.826 3.305 0.132", "O 2.488 1.707 0.305", "O -3.826 1.270 0.067", "H -2.414 -1.674 0.183", "H -1.623 -0.777 1.357", "H 0.513 -2.358 1.790", "H 2.622 -1.192 1.436", "H 2.251 -3.325 0.436", "H 1.593 -0.521 -3.069", "H 3.306 -1.614 -1.746", "H 1.561 -2.917 -2.771", "H -0.284 1.371 1.938", "H -1.280 2.834 -0.519", "H -1.469 2.998 0.992", "H 3.229 1.091 0.398", "H 1.719 1.225 0.686", "H -3.191 0.526 0.165", "H -3.243 2.059 0.073"], "intermediate 1": ["N 0.746 0.905 1.320", "Si -0.548 0.428 0.256", "F -0.220 0.288 -1.366", "F -0.961 2.069 -0.021", "N -2.180 0.023 0.742", "Si -2.545 -1.608 1.241", "Si -3.394 1.275 0.739", "F -0.047 -1.234 0.427", "F 3.437 1.509 -2.063", "O 1.866 -0.595 -3.039", "O 3.198 0.527 0.098", "O 2.417 -2.000 -0.645", "H 0.684 1.841 1.718", "H 1.000 0.239 2.048", "H -2.408 -2.604 0.149", "H -1.733 -2.056 2.400", "H -3.966 -1.640 1.675", "H -3.633 1.853 -0.606", "H -3.099 2.379 1.687", "H -4.675 0.663 1.176", "H 3.330 1.107 -1.095", "H 2.474 0.152 -2.862", "H 1.041 -0.320 -2.598", "H 1.540 -1.874 -0.230", "H 2.318 0.781 0.515", "H 2.284 -1.671 -1.562", "H 3.072 -0.437 -0.104"], "saddle 2": ["N 0.794 0.860 1.182", "Si -0.563 0.357 0.136", "F -0.259 0.163 -1.475", "F -0.930 1.995 -0.172", "N -2.158 0.015 0.739", "Si -2.540 -1.596 1.301", "Si -3.339 1.304 0.784", "F -0.058 -1.283 0.364", "F 3.275 1.556 -2.018", "O 2.051 -0.512 -3.043", "O 3.074 0.530 0.159", "O 2.480 -1.993 -0.713", "H 0.718 1.823 1.516", "H 0.902 0.255 2.001", "H -2.464 -2.617 0.228", "H -1.686 -2.024 2.436", "H -3.942 -1.579 1.790", "H -3.656 1.844 -0.560", "H -2.935 2.423 1.670", "H -4.597 0.741 1.337", "H 3.169 1.021 -0.780", "H 2.544 0.295 -2.723", "H 1.137 -0.342 -2.760", "H 1.588 -1.939 -0.321", "H 2.000 0.736 0.607", "H 2.365 -1.598 -1.611", "H 3.029 -0.436 -0.071"], "intermediate 2": ["N 0.823 1.165 1.647", "Si 1.279 -0.571 1.209", "F 2.558 -1.165 2.029", "F 2.347 0.106 0.054", "N 0.435 -1.480 0.005", "Si 1.130 -1.674 -1.591", "Si -1.094 -2.236 0.408", "F 0.233 -1.082 2.446", "F -0.809 2.090 -0.219", "O -1.896 0.596 -2.110", "O -2.868 1.655 1.394", "O 1.518 2.479 -1.492", "H 1.630 1.798 1.643", "H 0.365 1.246 2.561", "H 1.070 -0.440 -2.410", "H 0.346 -2.718 -2.294", "H 2.535 -2.141 -1.523", "H -1.680 -2.756 -0.851", "H -0.947 -3.381 1.340", "H -2.060 -1.269 0.982", "H -2.896 0.689 1.464", "H -1.459 1.142 -1.409", "H -1.204 0.447 -2.770", "H 0.147 1.554 0.922", "H -2.114 1.832 0.779", "H 1.987 1.709 -1.131", "H 0.624 2.406 -1.082"], "saddle 3": ["N 0.807 -0.870 -0.273", "Si -0.647 -0.529 0.871", "F -1.209 -0.422 2.426", "F -0.830 -2.197 0.966", "N -1.960 -0.145 -0.202", "Si -2.427 1.520 -0.403", "Si -2.796 -1.432 -1.026", "F 0.026 0.999 1.058", "F 3.264 -0.550 0.863", "O 1.647 -1.198 2.767", "O 1.310 1.391 -2.090", "O 3.335 1.754 -0.274", "H 1.748 -0.830 0.188", "H 0.733 -1.780 -0.735", "H -1.437 2.301 -1.190", "H -3.719 1.561 -1.130", "H -2.608 2.198 0.905", "H -1.844 -2.328 -1.729", "H -3.699 -0.831 -2.039", "H -3.621 -2.261 -0.111", "H 0.852 -0.143 -1.011", "H 2.026 1.619 -1.444", "H 1.628 -2.165 2.800", "H 0.596 2.021 -1.906", "H 2.359 -0.977 2.106", "H 3.136 2.420 0.400", "H 3.329 0.875 0.213"], "intermediate 3": ["N 1.082 0.197 -2.896", "Si -0.233 0.043 -1.452", "F -1.410 0.575 -2.563", "F 0.082 1.676 -1.063", "N 1.046 -0.516 -0.280", "Si 1.400 -2.200 -0.164", "Si 1.858 0.665 0.680", "F -0.518 -1.564 -1.950", "F -2.952 1.800 0.358", "O -1.565 -0.061 -0.220", "O -2.488 1.501 2.898", "O -1.284 -0.888 2.321", "H 1.545 -0.696 -3.088", "H 0.659 0.508 -3.775", "H 0.249 -3.034 0.275", "H 2.471 -2.401 0.851", "H 1.917 -2.785 -1.432", "H 2.804 -0.029 1.598", "H 2.679 1.621 -0.113", "H 0.952 1.464 1.547", "H 1.819 0.869 -2.666", "H -1.321 -0.443 0.666", "H -2.183 0.797 -0.013", "H -1.872 2.195 3.178", "H -2.682 1.694 1.936", "H -1.657 -0.034 2.660", "H -0.399 -0.954 2.707"], "saddle 4": ["N 0.865 1.067 -2.263", "Si -0.074 -0.036 -0.914", "F -0.164 -1.239 -2.134", "F 0.087 1.355 0.120", "N 1.523 -0.699 -0.313", "Si 2.372 0.137 0.932", "Si 2.122 -2.149 -1.025", "F -1.533 0.664 -1.542", "F -3.707 -0.022 -0.197", "O -1.099 -0.884 0.195", "O -3.719 0.715 2.541", "O -1.170 1.929 2.508", "H 0.216 1.620 -2.830", "H 1.519 1.725 -1.832", "H 2.820 1.502 0.538", "H 3.608 -0.621 1.271", "H 1.605 0.271 2.199", "H 3.383 -2.542 -0.337", "H 1.201 -3.311 -0.897", "H 2.468 -2.012 -2.468", "H 1.406 0.488 -2.910", "H -0.614 -1.362 0.879", "H -2.775 -0.048 -0.410", "H -3.723 -0.088 3.085", "H -3.806 0.393 1.624", "H -2.046 1.486 2.521", "H -0.763 1.660 1.660"], "intermediate 4": ["N 0.650 1.156 -1.763", "Si -0.155 -0.194 -0.586", "F -0.280 -1.209 -1.949", "F -0.030 0.971 0.682", "N 1.489 -0.869 -0.171", "Si 2.182 -2.068 -1.202", "Si 2.320 -0.262 1.216", "F -1.674 0.496 -1.003", "F -2.724 -0.854 2.037", "O -1.033 -1.344 0.459", "O -3.798 1.221 0.583", "O -1.755 2.989 1.489", "H 1.201 0.727 -2.512", "H -0.052 1.750 -2.214", "H 2.390 -1.595 -2.598", "H 1.398 -3.331 -1.270", "H 3.526 -2.436 -0.680", "H 3.588 -1.022 1.390", "H 2.704 1.172 1.104", "H 1.555 -0.424 2.481", "H 1.281 1.777 -1.251", "H -0.431 -1.992 0.853", "H -1.948 -1.060 1.323", "H -3.152 1.028 -0.125", "H -3.604 0.510 1.228", "H -2.582 2.519 1.250", "H -1.067 2.347 1.227"], "saddle 5": ["N -0.184 0.803 -3.053", "Si 0.230 0.610 -1.142", "F -1.270 1.341 -0.811", "F -0.568 -0.915 -1.249", "N 0.562 0.319 0.704", "Si 1.048 1.782 1.569", "Si 1.529 -1.097 1.120", "F 1.692 -0.162 -1.594", "F -2.273 -2.265 2.196", "O 0.975 2.175 -1.159", "O -1.752 -0.021 1.667", "O -1.772 -3.198 -0.253", "H -0.648 1.695 -3.242", "H -0.801 0.062 -3.399", "H 1.106 1.403 3.010", "H 0.040 2.854 1.439", "H 2.402 2.265 1.217", "H 1.194 -2.269 0.290", "H 2.981 -0.806 1.014", "H 1.250 -1.439 2.540", "H 0.661 0.779 -3.630", "H 1.918 2.137 -1.367", "H -0.675 0.091 1.224", "H -2.337 0.275 0.950", "H -2.007 -1.084 1.916", "H -1.325 -2.416 -0.630", "H -1.977 -2.921 0.673"], "intermediate 5": ["N -0.266 1.475 -2.776", "Si -0.327 0.744 -0.979", "F -1.920 0.244 -1.342", "F 0.263 -0.722 -1.586", "N -0.557 -0.052 0.806", "Si -0.467 1.136 2.158", "Si -1.988 -1.147 0.935", "F -0.953 2.217 -0.393", "F 1.309 -1.860 1.554", "O 1.291 1.252 -0.670", "O 3.182 -0.271 0.646", "O 1.007 -3.274 -0.603", "H -0.832 0.933 -3.437", "H -0.616 2.438 -2.810", "H 0.637 2.086 1.944", "H -1.771 1.818 2.282", "H -0.213 0.352 3.389", "H -1.941 -2.184 -0.109", "H -3.232 -0.356 0.915", "H -1.874 -1.794 2.266", "H 0.690 1.495 -3.143", "H 2.550 -0.924 1.046", "H 1.353 2.150 -0.316", "H 2.574 0.310 0.133", "H 0.254 -0.710 0.991", "H 0.696 -2.546 -1.168", "H 1.149 -2.809 0.267"], "saddle 6": ["N 1.633 0.022 -0.218", "Si 0.570 -1.447 0.441", "F 0.740 -2.092 -1.103", "F 1.898 -2.200 1.082", "N -1.356 -0.340 -0.798", "Si -2.858 -0.972 -0.135", "Si -1.097 -0.398 -2.537", "F -0.534 -2.656 0.783", "F 0.699 1.950 2.231", "O 0.019 -0.542 1.728", "O -0.248 2.355 -0.119", "O 3.176 1.263 2.015", "H 2.313 0.331 0.498", "H 2.165 -0.237 -1.053", "H -4.012 -0.160 -0.610", "H -2.848 -0.926 1.340", "H -3.045 -2.352 -0.632", "H -1.327 -1.777 -3.015", "H 0.266 0.072 -2.862", "H -2.061 0.495 -3.237", "H 1.081 0.862 -0.451", "H 0.312 0.391 1.880", "H -1.191 0.622 -0.464", "H -0.007 3.220 -0.478", "H 0.113 2.327 0.815", "H 3.359 0.617 2.712", "H 2.241 1.573 2.185"], "the products' complex": ["N -2.268 -0.512 0.201", "Si -1.687 1.339 0.521", "F -0.749 1.185 -0.913", "F -2.650 1.362 1.926", "N 0.805 -1.513 -0.057", "Si 1.119 -1.315 -1.743", "Si 1.053 -2.887 0.954", "F -3.031 1.808 -0.417", "F -1.231 2.958 0.706", "O -0.315 0.733 1.421", "O 2.101 1.979 1.040", "O 1.313 2.820 -1.589", "H -1.472 -1.132 0.011", "H -2.759 -0.898 1.012", "H 1.861 -2.515 -2.207", "H 1.942 -0.109 -2.012", "H -0.119 -1.209 -2.559", "H 2.267 -2.774 1.810", "H -0.106 -3.073 1.868", "H 1.199 -4.089 0.096", "H -2.906 -0.584 -0.595", "H -0.499 0.634 2.365", "H 1.829 2.325 -2.242", "H 1.986 2.339 0.137", "H 0.544 -0.656 0.459", "H 0.535 2.249 -1.408", "H 1.236 1.534 1.213"], "saddle 7": ["N 1.050 1.372 1.867", "Si 0.921 -0.341 1.070", "F 1.974 -1.135 2.039", "F 2.085 0.234 -0.010", "N 0.272 -1.444 -0.122", "Si 1.132 -1.682 -1.619", "Si -1.216 -2.289 0.212", "F -0.423 -0.544 2.071", "F -0.667 1.472 -0.170", "O -1.849 0.468 -2.288", "O -2.572 1.505 1.638", "O 1.253 2.651 -1.535", "H 1.993 1.769 1.816", "H 0.751 1.382 2.847", "H 1.120 -0.493 -2.507", "H 0.465 -2.783 -2.359", "H 2.543 -2.093 -1.404", "H -1.498 -3.185 -0.938", "H -1.121 -3.149 1.420", "H -2.388 -1.396 0.367", "H -2.286 0.755 2.181", "H -1.380 0.806 -1.481", "H -1.147 0.336 -2.940", "H 0.418 1.989 1.337", "H -1.891 1.526 0.918", "H 1.970 2.023 -1.363", "H 0.490 2.248 -1.048"], "intermediate 6": ["N 0.543 -2.039 1.528", "Si 0.466 -0.186 0.891", "F 0.719 -0.792 -0.703", "F 0.563 1.435 0.348", "N -1.339 -0.304 0.681", "Si -2.354 0.183 1.987", "Si -1.982 -0.840 -0.827", "F 0.308 0.309 2.509", "F 2.184 -0.175 1.091", "O 0.011 2.623 -2.022", "O 1.814 0.602 -2.822", "O 3.809 0.997 -0.826", "H -0.098 -2.196 2.310", "H 0.281 -2.704 0.795", "H -2.168 1.599 2.404", "H -3.777 0.053 1.570", "H -2.199 -0.662 3.204", "H -3.468 -0.839 -0.749", "H -1.585 -2.231 -1.180", "H -1.625 0.029 -1.982", "H 1.234 1.388 -2.725", "H -0.861 2.319 -2.317", "H 0.126 2.214 -1.137", "H 1.478 -2.305 1.849", "H 1.434 -0.018 -2.168", "H 3.211 0.936 -1.602", "H 3.277 0.605 -0.106"], "saddle 8": ["N 1.257 -1.362 -0.751", "Si 0.055 -0.262 -1.812", "F 1.162 1.017 -1.661", "F -0.981 0.671 -2.764", "N -0.860 0.373 -0.223", "Si -1.495 2.041 -0.370", "Si -2.102 -0.748 0.414", "F 0.879 -0.834 -3.174", "F -0.999 -1.594 -1.860", "O 1.135 -1.950 2.282", "O 0.753 0.572 1.766", "O 2.904 1.480 0.514", "H 2.185 -0.932 -0.694", "H 0.993 -1.581 0.220", "H -2.826 2.016 -1.017", "H -1.665 2.548 1.014", "H -0.568 2.928 -1.092", "H -3.235 -0.902 -0.519", "H -1.492 -2.041 0.774", "H -2.620 -0.113 1.654", "H 0.344 1.140 2.435", "H 0.286 -2.336 2.539", "H -0.109 0.473 0.667", "H 1.382 -2.264 -1.218", "H 0.957 -0.957 2.191", "H 2.126 1.171 1.068", "H 2.532 1.446 -0.383"], "intermediate 7": ["N 0.561 -1.332 -1.095", "Si -0.901 -0.143 -1.495", "F 0.225 1.131 -1.420", "F -2.167 0.932 -1.789", "N -1.205 0.075 0.434", "Si -1.797 1.695 0.922", "Si -2.142 -1.258 1.187", "F -0.604 -0.362 -3.138", "F -1.959 -1.471 -1.474", "O 1.191 -0.307 1.422", "O 2.992 1.123 -1.812", "O 3.582 0.435 0.798", "H 1.320 -1.208 -1.770", "H 0.961 -1.141 -0.145", "H -3.270 1.729 0.790", "H -1.447 1.857 2.354", "H -1.161 2.770 0.143", "H -1.439 -2.537 0.977", "H -2.167 -0.963 2.642", "H -3.533 -1.279 0.698", "H 2.020 1.173 -1.761", "H 1.161 -0.845 2.226", "H -0.204 -0.025 0.909", "H 0.290 -2.318 -1.133", "H 3.259 0.896 -0.888", "H 2.643 0.153 1.095", "H 3.793 1.220 1.324"], "saddle 9": ["N 0.522 -1.302 -1.011", "Si -0.864 -0.179 -1.497", "F 0.223 1.139 -1.412", "F -2.141 0.909 -1.785", "N -1.256 0.135 0.485", "Si -1.937 1.760 0.842", "Si -2.169 -1.216 1.246", "F -0.605 -0.378 -3.152", "F -1.979 -1.465 -1.435", "O 1.391 -0.645 1.250", "O 2.973 1.256 -1.785", "O 3.747 0.458 0.774", "H 1.304 -1.201 -1.661", "H 1.021 -1.030 0.184", "H -3.395 1.716 0.613", "H -1.691 2.004 2.285", "H -1.277 2.816 0.059", "H -1.450 -2.485 1.035", "H -2.204 -0.925 2.702", "H -3.554 -1.235 0.742", "H 2.001 1.222 -1.702", "H 1.401 -1.410 1.844", "H -0.314 0.086 0.933", "H 0.251 -2.286 -1.050", "H 3.295 1.000 -0.890", "H 2.868 0.036 1.022", "H 3.839 1.220 1.365"], "intermediate 8": ["N 1.015 -1.681 -0.922", "Si 0.157 -0.459 -1.947", "F 1.424 0.666 -1.662", "F -0.704 0.778 -2.759", "N -0.757 0.320 -0.245", "Si -1.325 2.015 -0.454", "Si -1.995 -0.785 0.447", "F 0.820 -0.966 -3.420", "F -1.210 -1.468 -2.097", "O 1.223 -1.665 1.771", "O 0.990 0.849 2.713", "O 2.389 1.996 0.582", "H 2.015 -1.675 -1.128", "H 1.106 -1.671 0.753", "H -2.588 2.009 -1.214", "H -1.608 2.525 0.913", "H -0.287 2.861 -1.062", "H -3.232 -0.646 -0.346", "H -1.513 -2.173 0.506", "H -2.261 -0.311 1.828", "H 0.050 1.076 2.783", "H 0.629 -2.352 2.107", "H 0.015 0.354 0.434", "H 0.694 -2.628 -1.130", "H 1.010 -0.105 2.433", "H 1.862 1.621 1.324", "H 2.079 1.514 -0.209"], "saddle 10": ["N 1.106 -1.621 -0.988", "Si 0.262 -0.560 -2.139", "F 1.387 0.670 -1.796", "F -0.736 0.626 -2.784", "N -0.916 0.393 -0.034", "Si -1.356 2.070 -0.308", "Si -2.129 -0.761 0.485", "F 0.924 -1.010 -3.592", "F -1.054 -1.611 -2.169", "O 1.180 -1.657 1.761", "O 1.116 0.861 2.755", "O 2.436 1.871 0.499", "H 2.120 -1.522 -1.056", "H 1.088 -1.623 0.757", "H -2.614 2.095 -1.086", "H -1.610 2.756 0.990", "H -0.284 2.811 -1.001", "H -3.264 -0.697 -0.462", "H -1.567 -2.124 0.559", "H -2.649 -0.414 1.837", "H 0.192 1.142 2.832", "H 0.510 -2.289 2.060", "H -0.079 0.329 0.553", "H 0.886 -2.606 -1.139", "H 1.075 -0.086 2.460", "H 1.929 1.542 1.275", "H 2.046 1.415 -0.270"]}, "run_times": ["search by a learned potential (OrbMol-v2) plus a model of solvation (27 atoms): 849 s on 32 vCPUs (AMD EPYC).", "convergence of saddles, with the descents to their ends, by B3LYP-D4 in C-PCM water, in PySCF, 11 runs (27 atoms): 399 to 770 s each on 8 vCPUs (AMD EPYC).", "relaxation of the lowest candidates by B3LYP-D4 in C-PCM water, in PySCF, 13 runs (27 atoms): 37 to 606 s each on 8 vCPUs (AMD EPYC, Intel Xeon).", "vibrations by B3LYP-D4 in C-PCM water, in PySCF, 20 runs (27 atoms): 384 to 665 s each on 32 vCPUs (AMD EPYC, Intel Xeon).", "search by a learned potential (OrbMol-v2) plus a model of solvation, 2 runs (12 to 15 atoms): 185 to 333 s each on 16 vCPUs (AMD EPYC).", "relaxation of the lowest candidates by B3LYP-D4 in C-PCM water, in PySCF, 5 runs (2 to 15 atoms): 12 to 172 s each on 4 vCPUs (AMD EPYC).", "vibrations by B3LYP-D4 in C-PCM water, in PySCF (15 atoms): 190 s on 16 vCPUs (AMD EPYC).", "vibrations by B3LYP-D4 in C-PCM water, in PySCF, 4 runs (2 to 12 atoms): 7 to 189 s each on 4 vCPUs (AMD EPYC).", "search by a learned potential (OrbMol-v2) plus a model of solvation, 3 runs (2 to 10 atoms): 11 to 133 s each on 4 vCPUs (AMD EPYC).", "def2-TZVPD single points in PySCF, in four functionals in SMD water, and in ωB97M-V also in C-PCM and a vacuum, 25 runs (2 to 27 atoms): 11 to 1,664 s each on 4 vCPUs (AMD EPYC, Intel Xeon)."]}